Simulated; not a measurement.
{"formula": "K4Y3SbSe8", "space_group": "R-3m", "property": "orbital make-up of the electronic states", "method": {"name": "r²SCAN+rVV10, with Löwdin's projections of the states", "program": "our DFT code", "known_error": "In our tests on 61 crystals, our DFT code and VASP agreed within 0.05 eV on a centre and 1 point on a share nine times in ten, but another choice of orbitals often changes a share by 10 to 60% of itself, and typically moves a centre by 0.1 eV, or by 0.3 for an early metal's d and 0.7 for a metal's p."}, "notes": ["Our DFT code projects the states on free atoms' orbitals, made orthogonal by Löwdin's method, and our own script averages over energy, so counts and shares are approximate.", "A shell's centre is the mean energy of the middle 80% of its filled states, over all its element's atoms, and its marks are the means around their 10% and 90% points. Its count includes its share of the bonds, so a formally empty shell has one too.", "Energies are from the valence-band top, and states are counted down to −17 eV. A shell may have gaps between its marks, so its centre is a mean and needn't be a level. Weight in a distant band can pull a mark far out, and the centre too.", "The shares of the highest filled and the lowest empty state are means over any states that are degenerate with them. Those within 0.3 eV can differ, since a flatter band nearby can outweigh that state.", "The rest of the states lies in shells that aren't named, such as most elements' outer s, or in no orbital, as between the atoms. Most metals' empty p shells aren't projected on, so their neighbours' counts and shares take in part of that weight.", "The d shell of Y is wide enough to take in part of the neighbours' states, so its weight in the filled states can be too high.", "These states are calculated without spin–orbit coupling, which would split Sb 5p and Se 4p.", "The remaining notes are on the crystal's structure and ground state.", "The gap in r²SCAN+rVV10 is typically 20 to 30% too narrow, by our tests."], "values": {"filled_shells": {"K 3p": {"electrons_per_atom": 6.0, "centre_eV": -13.5, "lower_mark_eV": -13.7, "upper_mark_eV": -13.2}, "Y 4d": {"electrons_per_atom": 1.7, "centre_eV": null, "lower_mark_eV": null, "upper_mark_eV": -1.2}, "Sb 5s": {"electrons_per_atom": 1.9, "centre_eV": -7.75, "lower_mark_eV": -12.0, "upper_mark_eV": -0.3}, "Sb 5p": {"electrons_per_atom": 2.3, "centre_eV": null, "lower_mark_eV": null, "upper_mark_eV": -2.5}, "Se 4p": {"electrons_per_atom": 4.9, "centre_eV": -1.88, "lower_mark_eV": -3.4, "upper_mark_eV": -0.9}}, "shares_within_0.3_eV_of_the_valence_band_top_percent": {"Se 4p": 69, "Sb 5s": 18, "Y 4d": 10, "Sb 5p": 1, "the rest": 3}, "shares_within_0.3_eV_of_the_conduction_band_bottom_percent": {"Y 4d": 56, "Sb 5p": 16, "Se 4p": 9, "the rest": 19}, "shares_of_the_highest_filled_state_percent": {"Se 4p": 70, "Sb 5s": 19, "Y 4d": 10, "the rest": 2}, "shares_of_the_lowest_empty_state_percent": {"Y 4d": 78, "Se 4p": 5, "the rest": 17}}, "structure": {"cell": {"a": 8.372, "c": 22.639}, "sites": [["K", "3a", 0, 0, 0], ["K", "9e", 0.5, 0, 0], ["Y", "9d", 0.5, 0, 0.5], ["Sb", "3b", 0, 0, 0.5], ["Se", "6c", 0, 0, 0.2361], ["Se", "18h", 0.1662, 0.8338, 0.0974]], "relaxed_in": "r²SCAN+rVV10", "starting_structure": "a calculated one from the Alexandria database"}, "ground_state": {"method": "r²SCAN+rVV10", "program": "our DFT code", "energy_above_hull_meV_per_atom": 5, "magnetic_order": "none"}, "notes_on_the_results": {"notes": ["Part of Y 4d lies far down, among the s bands, which pull its lower mark down to −11.1 eV, and can pull its centre too, which comes out at −2.96 eV, so neither is given as a value.", "Part of Sb 5p lies far down, among the s bands, which pull its lower mark down to −10.2 eV, and can pull its centre too, which comes out at −3.98 eV, so neither is given as a value.", "The highest energy at which K 3p holds most of the states is −13.34 eV, and the next band begins 0.35 eV above that."]}, "run_times": {"this_property": ["Our DFT code, r²SCAN+rVV10 single point with density of states (16 atoms, 4×4×4 k-mesh, 8×8×8 k-mesh for the density of states): 51 s on 16 vCPUs (Intel Xeon)."]}}